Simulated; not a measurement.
{"formula": "Ta7Mo5", "space_group": "Cmmm", "property": "plasma frequency and Fermi velocity", "method": {"name": "r²SCAN", "program": "The DFT code and BoltzTraP2 26.3.1", "known_error": "In our tests on 28 metals, its plasma frequencies missed the measured ones by 13% in the median and were mostly too high, most of all in the magnets Fe and FeSn, at 1.7 and 2.6 times the measured."}, "notes": ["BoltzTraP2 interpolated the bands from 456 irreducible k-points. The sums over the Fermi surface are at 300 K, without spin–orbit coupling. The plasma frequency is Drude's, unscreened. All electrons are taken to have one mean free path λ, which isn't calculated. Correlations that make electrons heavier are left out."], "values": {"plasma_frequency_eV": 6.52, "rms_fermi_velocity_1e5_m_per_s": 6.05, "resistivity_times_mean_free_path_1e-16_ohm_m2": 7.56, "lowest_plasma_frequency_eV": 5.21, "highest_plasma_frequency_eV": 7.17, "resistivity_times_mean_free_path_along_best_axis_1e-16_ohm_m2": 6.15, "resistivity_times_mean_free_path_along_worst_axis_1e-16_ohm_m2": 12.0}, "structure": {"cell": {"a": 6.486, "b": 19.466, "c": 3.214}, "sites": [["Ta", "2a", 0, 0, 0], ["Ta", "4i", 0, 0.1701, 0], ["Ta", "8q", 0.2399, 0.4162, 0.5], ["Mo", "2b", 0.5, 0, 0], ["Mo", "4f", 0.25, 0.25, 0.5], ["Mo", "4i", 0, 0.3303, 0]], "relaxed_in": "r²SCAN", "starting_structure": "a calculated one from the Alexandria database"}, "ground_state": {"method": "r²SCAN", "program": "dft", "energy_above_hull_meV_per_atom": 59, "magnetic_order": "none"}, "notes_on_the_results": {"notes": ["The plasma frequency is 7.17 eV along c, 6.99 along a and 5.21 along b, with a root mean square of 6.52. On their own k-mesh, these sums have 0.75 states per eV and atom at the Fermi level.", "The resistivity times λ is 6.15 × 10⁻¹⁶ Ω m² along c, 6.65 along a and 12.0 along b, with a harmonic mean of 7.56."]}, "run_times": {"this_property": ["r²SCAN single point with band energies, 5 runs (12 atoms, 216 k-points): from 10 s (bands at 79 k-points) to 37 s (bands at 320 k-points) on 16 vCPUs (Intel Xeon), summing to 1.8 min.", "BoltzTraP2, band interpolation and Boltzmann transport, 3 runs (12 atoms, 14 bands): from 8 s (79 irreducible k-points) to 9 s (456 irreducible k-points) on 4 vCPUs (AMD EPYC), summing to 26 s.", "Together these used 31 vCPU-minutes."]}}